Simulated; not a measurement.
{"formula": "Y6MgZn", "space_group": "I4/mmm", "property": "magnetic moments under pressure", "method": {"name": "r²SCAN, from cells of slightly less and more volume with the shape and atoms relaxed, at 0 K", "program": "dft", "known_error": "In our tests of r²SCAN on three strongly magnetic metals, the net moment's fall with pressure was within 12% of the measured one in two of them, but three times too small in YFe₂, and in 29 crystals whose d ln m/d ln V was 1 or more, another meta-GGA found no magnetic order in half, and typically differed by a factor of two in the rest."}, "notes": ["The remaining notes are on the crystal's structure and ground state.", "r²SCAN can give a metal moments that are too large, or that the real one lacks, and can choose the wrong order."], "values": {"log_moment_slope_with_log_volume": 0.29, "hydrostatic_bulk_modulus_GPa": 43.6}, "structure": {"cell": {"a": 5.216, "c": 17.226}, "sites": [["Y", "4e", 0, 0, 0.2489], ["Y", "8g", 0, 0.5, 0.1084], ["Mg", "2a", 0, 0, 0], ["Zn", "2b", 0, 0, 0.5]], "relaxed_in": "r²SCAN", "starting_structure": "a calculated one from the Alexandria database"}, "ground_state": {"method": "r²SCAN", "program": "dft", "energy_above_hull_meV_per_atom": 55, "magnetic_order": "antiferromagnetic"}, "notes_on_the_results": {"notes": ["With 2% less and more volume (steps of 0.02 in ln V), and the shape and atoms relaxed, in the same magnetic order, the pressure changes by +0.90 and −0.84 GPa, which is a bulk modulus of 43.6 GPa. Each 1% of volume changes a by 0.32% and c by 0.37%.", "The integral of the spin density's size, which is 0.51 μB per atom, changes by −0.63% when squeezed and by +0.51% when stretched, so d ln m/d ln V is 0.29."]}, "run_times": {"this_property": ["r²SCAN relaxation in a fixed cell, 5 runs (8 atoms, 392 k-points, spin-polarised): from 17 s (1 step) to 36 s (3 steps) on 16 vCPUs (AMD EPYC), summing to 2.1 min."]}}